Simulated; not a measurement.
{"formula": "WSe2", "space_group": "P6_3/mmc", "property": "relaxed structure and ground state", "method": {"name": "OFR2", "program": "VASP 6.6.1", "in_general": "The crystal is relaxed with density functional theory in VASP, a plane-wave PAW code, using OFR2, a meta-GGA functional that takes the density's Laplacian in place of the orbitals' kinetic energy, with spin. DFT starts from a learned potential's guess (PET-MAD or PET-OMat) where that lies near the starting structure, and from the starting structure too where the guess goes far. A few collinear magnetic orders are tried wherever a moment survives, and the relaxation keeps the starting symmetry unless such an order lowers it. All this is at 0 K, for perfectly ordered crystals, without zero-point energy, spin–orbit coupling, a Hubbard U or long-range dispersion forces. VASP gives the energies, forces and stresses, and our own optimiser moves the atoms and the cell, with the stress corrected for the finite cutoff. In our tests 14 of 17 magnets with up to four atoms gave a result, for 4 to 38 core-hours each, and most larger ones hadn't after three hours on 16 CPUs. Its stress missed its energy's slope by enough to move the volumes of elemental H, Mn and Fe by 4 to 5%, and its forces on Zr were noisy by up to 0.08 eV/Å. Two elements that it doesn't take here converged in it to energies that seem too low by over 0.1 eV per atom, and a compound could do the same.", "caveats": ["In our tests this functional took one or more elements, which it isn't run on, to energies that seem too low by over 0.1 eV per atom. A compound could do the same."]}, "values": {"volume_Å3_per_atom": 20.88, "density_g_per_cm3": 9.06, "formation_energy_eV_per_atom": -0.597, "band_gap_eV": 1.15, "least_direct_gap_eV": 1.54, "magnetic_order": "none"}, "structure": {"cell": {"a": 3.292, "c": 13.347}, "sites": [["W", "2c", "1/3", "2/3", 0.25], ["Se", "4f", "1/3", "2/3", 0.6251]], "relaxed_in": "OFR2", "starting_structure": "a measured one from the Crystallography Open Database", "before_relaxation": {"space_group": "P6_3/mmc", "cell": {"a": 3.282, "c": 12.96}, "sites": [["W", "2c", "1/3", "2/3", 0.25], ["Se", "4f", "1/3", "2/3", 0.6211]]}}, "measured": ["Measured at an unlisted temperature: a = 3.282 Å and c = 12.960 Å (Schutte et al., Journal of Solid State Chemistry, 1987; COD 9012193). The relaxed volume is 3.6% larger. In the measured cell, the relaxed fractional coordinates put every atom within 0.06 Å of its measured place."], "notes_on_the_results": {"notes": ["Relaxed WSe₂: space group P6_3/mmc, 6 atoms in the primitive cell, 20.88 Å³ per atom, 9.06 g/cm³", "Neighbours: W has 6 Se at 2.53 Å and 6 W at 3.29 Å [WSe₆ trigonal prism]. Se has 3 W at 2.53 Å.", "The strongest bonds, judged by their lengths, form layers, and the shortest contact between those is Se–Se at 3.84 Å.", "Formation energy: −0.597 eV per atom, from bcc W (space group Im-3m) and trigonal Se (space group P3_121).", "Magnetism: no moments survive from a start with parallel spins.", "Band gap (OFR2): 1.15 eV, indirect, from Γ to a point near k = (0.18, 0.18, 0). The least direct gap is 1.54 eV, at K. Here k is in the reciprocal axes of the conventional cell."]}, "run_times": {"this_calculation": ["VASP, OFR2 single point (6 atoms, 72 k-points, spin-polarised, light settings): 71 s on 4 vCPUs (Intel Xeon).", "The learned potential PET-OMat, finite-difference Hessian to precondition DFT's relaxation, 2 runs (6 atoms): 8 to 11 s each on 4 vCPUs (AMD EPYC).", "VASP, OFR2 relaxation, 2 runs (6 atoms): 4.4 min (243 k-points, 3 steps) and 6.9 min (72 k-points, 6 steps) on 4 vCPUs (AMD EPYC).", "VASP, OFR2 single point with band energies (6 atoms, 98 k-points, bands at 107 k-points): 3.9 min on 4 vCPUs (AMD EPYC).", "Together these used 67 vCPU-minutes."]}}